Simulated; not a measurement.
{"formula": "C4H5BrN2S", "space_group": "Pca2_1", "property": "Bader charges", "method": {"name": "r²SCAN+rVV10, with Bader's analysis of the density", "program": "our DFT code", "known_error": "In our tests on over 100 crystals, our DFT code's and VASP's mean charges of an element differed by 0.01 e in the median, and by about 0.3 e at most, in perchlorates, where our DFT code's match a calculation with all the electrons."}, "notes": ["Sites are numbered by element in the order of the structure's list, and are given only where an element's atoms differ by 0.05 e or more.", "A Bader charge is not an oxidation state: in a salt it's usually smaller, and in an alloy it also counts how the atoms share the space.", "Our own script averages the atoms' charges, and gives any maximum of the density on a bond between two like atoms of a non-metal or metalloid to those atoms.", "The remaining notes are on the crystal's structure and ground state.", "In a crystal of molecules, the gap in r²SCAN+rVV10 was typically 35 to 45% narrower than by G₀W₀ in our tests."], "structure": {"cell": {"a": 13.971, "b": 4.582, "c": 10.317}, "sites": [["C", "4a", 0.0767, 0.0852, 0], ["C", "4a", 0.081, 0.8771, 0.9033], ["C", "4a", 0.1711, 0.7977, 0.8625], ["C", "4a", 0.2475, 0.1107, 0.0174], ["H", "4a", 0.0101, 0.1691, 0.039], ["H", "4a", 0.0172, 0.7838, 0.8612], ["H", "4a", 0.1486, 0.3505, 0.1241], ["H", "4a", 0.1844, 0.6415, 0.7852], ["H", "4a", 0.1845, 0.8421, 0.3838], ["N", "4a", 0.1567, 0.1985, 0.0495], ["N", "4a", 0.2492, 0.9103, 0.9188], ["S", "4a", 0.1548, 0.232, 0.5906], ["Br", "4a", 0.0783, 0.6493, 0.255]], "relaxed_in": "r²SCAN+rVV10", "starting_structure": "a measured one from the Crystallography Open Database"}, "values": {"mean_charges_e": {"C": 0.43, "H": 0.3, "N": -1.34, "S": 0.12, "Br": -0.71}, "charges_of_unlike_sites_e": {"C1": 0.53, "C2": 0.1, "C3": 0.48, "C4": 0.63, "H1": 0.17, "H2": 0.17, "H3": 0.51, "H4": 0.17, "H5": 0.51}, "mean_basin_volumes_Å3": {"C": 9.7, "H": 4.6, "N": 13.7, "S": 34.0, "Br": 41.6}}, "ground_state": {"method": "r²SCAN+rVV10", "program": "our DFT code", "energy_above_hull_meV_per_atom": 215, "magnetic_order": "none"}, "run_times": {"this_property": ["Our DFT code, r²SCAN+rVV10 single point with Bader charges (52 atoms, 60 k-points): 38 s on 16 vCPUs (AMD EPYC)."]}}